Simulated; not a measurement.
{"formula": "CsCdPuTe3", "space_group": "Cmcm", "property": "magnetic ground state among collinear orders", "method": {"name": "r²SCAN+rVV10", "program": "dft", "known_error": "On compounds of Ce, Yb and the actinides in our tests, it told rightly whether a magnet has a net moment or is an antiferromagnet in 29 of 41, and gave moments to 30 of 43 that have no magnetic order."}, "notes": ["The moments are spins alone, and a site's is that within a sphere whose radius is about 0.4 of its atom's shortest bond.", "A label such as Te1 counts that element's sites, in the structure's order.", "The values with spin–orbit coupling rest on a further run, with no atom moved and the spins started along c. All the others leave it out. A small change in an actinide's spin doesn't show that the coupling matters little.", "A partly filled 5f shell has several states in r²SCAN, and a calculation can end in one that is up to 0.1 eV per atom above the lowest, with another gap and another ranking of the magnetic orders.", "The moments on plutonium are the spins alone, without the orbital moment, which opposes the spin and is usually as large or larger. The real moments on plutonium, and their order, may be quite different, or they may vanish. With five 5f electrons plutonium's real moment is about 1 μB at most, and with six it is zero, so a larger spin here doesn't mean a larger real moment."], "caution": "Some of these results are doubtful; see the notes after them.", "structure": {"cell": {"a": 4.57, "b": 16.676, "c": 11.934}, "sites": [["Cs", "4c", 0, 0.2523, 0.25], ["Cd", "4c", 0, 0.5405, 0.25], ["Pu", "4a", 0, 0, 0], ["Te", "4c", 0, 0.9349, 0.25], ["Te", "8f", 0, 0.3734, 0.549]], "relaxed_in": "r²SCAN+rVV10", "starting_structure": "a calculated one from the Open Quantum Materials Database"}, "values": {"magnetic_order": "ferromagnetic", "kind_of_order_is_decided_in_this_method": false, "net_moment_μB_per_formula_unit": 5.0, "magnetisation_T": 0.26, "site_moments_μB": {"Pu": 5.0, "Te1": -0.04, "Te2": -0.06}, "with_spin_orbit": {"sizes_of_spin_moments_μB": {"Pu": 4.82}, "net_spin_moment_μB_per_formula_unit": 4.87}, "without_it_on_the_same_k_points": {"sizes_of_spin_moments_μB": {"Pu": 5.0}, "net_spin_moment_μB_per_formula_unit": 5.0}, "list_of_orders": [{"order": "spins opposed in none of the Pu–Pu pairs at 4.57 Å, none at 5.97 Å and all at 8.65 Å", "energy_meV_per_magnetic_atom": -0.2}, {"order": "parallel spins", "energy_meV_per_magnetic_atom": 0}, {"order": "spins opposed in none of the Pu–Pu pairs at 4.57 Å, half at 5.97 Å and all at 8.65 Å", "energy_meV_per_magnetic_atom": 2.6}, {"order": "spins opposed in none of the Pu–Pu pairs at 4.57 Å, half at 5.97 Å and none at 8.65 Å", "energy_meV_per_magnetic_atom": 2.8}, {"order": "spins opposed in none of the Pu–Pu pairs at 4.57 Å, all at 5.97 Å and all at 8.65 Å", "energy_meV_per_magnetic_atom": 5.1}]}, "ground_state": {"method": "r²SCAN+rVV10", "program": "dft", "energy_above_hull_meV_per_atom": 0}, "notes_on_the_results": {"notes": ["By their coarse meshes of k-points, the list's energies can be several meV off.", "The magnetic order is undecided, since the lowest states are too close to rank with confidence. One of them has opposed spins and no net moment, and the values are for another. The pairs that Te bridges at over 140° are Pu–Te–Pu at 5.97 Å (140°).", "No state is clearly lower than this one, of those found from ten collinear starts. The list's distances and energies, per Pu, are from rougher runs with fewer k-points, on the structure relaxed from parallel spins. With the full k-points, and relaxed only where that promised a gain, the best other state lies 0.2 meV per Pu lower. That is so slight that parallel spins are shown by convention. The gap depends on the order: in r²SCAN+rVV10 and on the same k-points, another state, with opposed spins and no net moment, has a gap that is 0.07 eV wider. In the rougher runs, an opposed order at +2.6 meV per Pu has a gap in r²SCAN+rVV10 that is 0.25 eV wider than parallel spins'. The list leaves out further states, from +3.7 up.", "In r²SCAN+rVV10, a gap as narrow as this crystal's is often half the real one, or less."]}}